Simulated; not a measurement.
{"formula": "BaHf4Te8", "space_group": "R-3m", "property": "band gap", "method": {"name": "HSE06, without phonons or spin–orbit coupling, but for the values that name the coupling", "program": "dft", "known_error": "In our tests HSE06 closed several narrow gaps, of up to 0.3 eV, and an optical one of 0.75 eV. A zero can also be false where the real crystal has a lower symmetry."}, "notes": ["The calculation keeps the crystal's symmetry, so it could miss a gap that needs orbitals or charges to order, or atoms to pair."], "structure": {"cell": {"a": 8.008, "c": 24.838}, "sites": [["Ba", "3a", 0, 0, 0], ["Hf", "3b", 0, 0, 0.5], ["Hf", "9d", 0.5, 0, 0.5], ["Te", "6c", 0, 0, 0.2367], ["Te", "18h", 0.1631, 0.8369, 0.5699]], "relaxed_in": "r²SCAN+rVV10", "starting_structure": "a calculated one from the Alexandria database"}, "values": {"band_gap_eV": 0.0, "band_gap_with_spin_orbit_eV": 0.0}, "ground_state": {"method": "r²SCAN+rVV10", "program": "dft", "energy_above_hull_meV_per_atom": 39, "band_gap_eV": 0.0, "band_gap_with_spin_orbit_eV": 0.0, "magnetic_order": "none"}, "notes_on_the_results": {"notes": ["When HSE06 is made self-consistent with spin–orbit coupling, there is still no gap."]}, "run_times": {"this_property": ["HSE06 single point with band energies (13 atoms, 50 k-points, bands at 5 k-points): 79 s on 16 vCPUs (AMD EPYC).", "r²SCAN+SOC single point with band energies (13 atoms, 4×4×4 k-mesh, with a search for the band edges over many further k-points): 75 s on 16 vCPUs (AMD EPYC).", "HSE06+SOC single point with band energies (13 atoms, 50 k-points, bands at 3 k-points): 21 min on 16 vCPUs (Intel Xeon).", "r²SCAN single point, 2 runs (13 atoms): 11 s (25 k-points) and 28 s (200 k-points) on 4 vCPUs.", "r²SCAN single point with band energies (13 atoms, 100 k-points, bands at 65 k-points): 18 s on 16 vCPUs (AMD EPYC).", "Together these used 6.3 vCPU-hours."]}}